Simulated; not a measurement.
{"title": "Selective deposition: binding and first reactions of AsH₃ [arsine] on Si(100)-(2×1), with one Cl on each dimer atom", "notation": "A star marks what is bound to the surface.", "series": [{"series": "Selective deposition: AsH₃ [arsine] on each surface", "what_changes": "the surface"}, {"series": "Selective deposition: each precursor on Si(100)-(2×1), with one Cl on each dimer atom", "what_changes": "the precursor"}], "method": {"slab": "The slab was cut from the bulk crystal, with 7 atomic layers and an H-capped back. The lowest 2 layers and their H are held. For this record DFT relaxed all but the 32 held atoms of the slab's 80 (Si₅₆H₁₆Cl₈), in a periodic cell of 10.87 by 10.87 Å at 90° (1.18 nm²) that is 27.5 Å high.", "dft": "Plane-wave PAW DFT, with a cutoff of 510 eV (around which the plane waves fade out), a 2×2 mesh of k-points shifted from Γ by 0.5 and 0.5 of a step, Gaussian smearing of 0.01 eV and a dipole correction. Each gas is one molecule in a box, at the same cutoff. Structures were converged on r²SCAN+rVV10's own forces, to 0.03 eV/Å unless a doubt says otherwise, by our optimiser, in which a learned potential only chooses the next point. Each energy is then a single point with a search for lower electronic states, magnetic ones included. The values in HSE06-D3(BJ), optB88-vdW, rev-vdW-DF2 and ωB97M-V are such single points on r²SCAN+rVV10's structures, and not those methods' own minima or saddles.", "search_for_poses": "Poses of the whole molecule were proposed by the learned potential PET-MAD-S 1.6.0 and another learned potential, from 208 starts and by brief heating. DFT relaxed 6 of the lowest. The bound state is the lowest that stayed whole, of those and of the reactions' own starts, and a lower one may exist.", "search_for_reactions": "The sorts of reaction were chosen by rule, from the molecule's groups and the face's sites. Each was searched with the potential PET-MAD (PET-MAD-S 1.6, learned from r²SCAN without spin), with D3(BJ) added, from many docked starts at a few sites of each kind and from the lowest poses, by climbing from half-made bonds and by driving them. A second search with a learned potential proposed further paths. DFT followed the likeliest paths of the likeliest sorts, going by their tops and by how firmly their products are held. A product is its own path's, and a lower one may lie at another site. A saddle has a negative curvature in DFT, and was followed down on both sides. No barrier was searched for between the gas, the bound state and a path's own start. A lower path, or another reaction altogether, may exist.", "warnings": "The optimiser's points go through the program's interface for dynamics, which can warn of a trajectory's energy whenever the search jumps to an unrelated structure. A real change of electronic state at a given structure shows against its single point, and is then listed as a doubt.", "states": "All of these are r²SCAN+rVV10's, unless a key names another method. An atom's number is its place in the cell, and a bonded neighbour is any atom within about 1.3 times the sum of the covalent radii, which at a saddle can be a mere contact. Energies count from the surface before the step, with any arriving gas far away. An imaginary wavenumber is from DFT's curvature along a direction that the optimiser's model gave, so its size is a lower limit. Bader's charges are left out where their basins were doubtful, and on a slab with covalent bonds between like atoms, where their signs can mislead. Löwdin's are on another scale, and are too positive by the electrons that their orbitals miss, as their mean shows. A slab's gap and edges are those of the whole thin slab at its k-points, surface states and underside included, so they aren't the material's own. Those points omit Γ, so they can overstate even the slab's gap, and serve only to compare states. Where a molecule has no bound empty level, its LUMO is a state of its box. The dipole is the whole cell's, and is positive where its positive end is on top. Lists of vibrations hold the other atoms still, and so can give a smaller imaginary one. Positions are those of the molecule and the atoms that hold it, with the vacuum along +z."}, "known_errors": ["This method's transition states missed our check against measurements: r²SCAN+rVV10 put 18 of 19, mostly of small molecules on silicon and metals, lower against the gas than experiments do, and was off by 0.38 eV on average (76% of their mean size, or 3.7 decades in a rate at 250 °C), and rev-vdW-DF2 by 0.30 eV (59%). A second check judged r²SCAN+rVV10's mean errors by pass marks that we fixed beforehand. Its measurements are mostly of small molecules, and its desorptions mostly of weakly bound ones, near 200 K. The 55 free-energy barriers to desorption from metals were 22% off, mostly too high, which passes, but is no better than guessing one value for all (rev-vdW-DF2 was 30% off, mostly too low, and misses). Without Au and Ag r²SCAN+rVV10's error is 32%, which would miss. The 31 on bare oxides and graphite were 18% off, which passes (rev-vdW-DF2 was 29% off, and misses). The 20 prefactors of desorption were 1.5 decades off, mostly too high, which only just passes, but is no better than guessing one value for all. The 16 free-energy barriers to a first reaction on metals were 26% off, mostly too low, which misses (rev-vdW-DF2 was 26% off, mostly too low, and misses). The 14 free-energy barriers to a layer's decomposition on metals were 51% off, mostly too high, which misses, and is no better than guessing one value for all (rev-vdW-DF2 was 50% off, and misses). The worst was four times too high, in a perfect layer that left its fragments no free site, and 3 more layers gave no value. The 10 chances that a precursor reacts at a collision were 4.2 decades off, too high in 8, which misses, and is no better than guessing one value for all (rev-vdW-DF2 was 4.0 decades off, too high in 8, and misses). About half of those references are our estimates from the dose that saturates a face, whereas the calculation is for its best site. The 12 chances that H₂ or CH₄ reacts at a collision with a metal were 1.6 decades off, too high in 12, which passes (rev-vdW-DF2 was 1.0 decades off, too high in 10, and passes). The 43 full layers' densities were 27% off, which misses. On metals the outcome was right for 42 of 43 molecules that react on heating, and 18 of 27 that leave whole, which misses. Another 5 of its slowest cases hadn't ended. No rate was checked for a precursor of Mo, Ru or Hf, on a native oxide, or for any precursor on a layer.", "In r²SCAN+rVV10, 39 bound states moved by 0.02 eV on average (1% of the binding), and by 0.2 eV at most. The tops of 34 fastest reactions moved by 0.11 eV (11% of the barrier): four were lower by 0.1 to 0.5 eV, and three were higher, the worst by 0.8 and 1.2 eV. Once a slower reaction's top fell by 0.5 eV, which made it the fastest. Both searches share their potentials and their rules for sites, so they can miss the same path.", "Outside the rates, energies are electronic ones, extrapolated to no smearing, with no zero-point, thermal or entropy terms and no spin–orbit coupling. They hold for this slab and coverage, and the slab's size wasn't varied for this case.", "The face is one ideal slab, without steps, defects or impurities other than any that its description names, and it carries one such molecule in each cell.", "These are calculated steps on ideal slabs, and no forecast of whether or where a film grows, even where the methods agree. A rule that we built on such steps called 22 of 50 published cases of selective deposition rightly (44%), where always saying “no selectivity” gets 25."], "binding": {"value": {"quantity": "adsorption energy, which is negative where it binds. With its sign turned it's the barrier to desorption, if none lies in the way of adsorption", "eV": {"r²SCAN+rVV10": -0.15, "HSE06-D3(BJ)": -0.2, "optB88-vdW": -0.2, "rev-vdW-DF2": -0.14, "ωB97M-V": -0.17}, "agreement": "The slab's 5 methods with dispersion agree on the sign, and span 0.06 eV, or 40% of r²SCAN+rVV10's value."}, "relaxed_poses_above_the_lowest_in_r²SCAN+rVV10_eV": "0.00, 0.00, 0.00, 0.01, 0.01, 0.03. These are the relaxations' own energies, before any search for a lower magnetic state.", "held_by": "no bond or hydrogen bond, going by distances", "shortest_distances_Å": {"its As to the face's Cl": 3.82}, "states": {"the surface alone": {"bonded_neighbours_Å": {"Cl73": "Si49 2.06", "Cl74": "Si50 2.06"}, "loewdin_charges_e": {"Cl73": -0.2, "Cl74": -0.2, "mean of all atoms": 0.04}, "gap_eV": {"r²SCAN+rVV10": 1.5, "HSE06-D3(BJ)": 1.95}, "band_edges_from_the_vacuum_eV": {"r²SCAN+rVV10": {"highest_filled": -6.22, "lowest_empty": -4.71}, "HSE06-D3(BJ)": {"highest_filled": -6.55, "lowest_empty": -4.6}}, "dipole_e_Å": -0.66}, "the free molecule": {"bonded_neighbours_Å": {"As81": "H83 1.52, H84 1.52, H82 1.52"}, "loewdin_charges_e": {"As81": 0.09, "mean of all atoms": 0.04}, "homo_lumo_gap_eV": {"r²SCAN+rVV10": 6.8, "HSE06-D3(BJ)": 6.86}}, "the bound molecule": {"bonded_neighbours_Å": {"Cl73": "Si49 2.06", "Cl74": "Si50 2.06", "As81": "H83 1.52, H82 1.52, H84 1.52"}, "loewdin_charges_e": {"Cl73": -0.2, "Cl74": -0.19, "As81": 0.08, "mean of all atoms": 0.04}, "gap_eV": {"r²SCAN+rVV10": 1.5, "HSE06-D3(BJ)": 1.95}, "dipole_e_Å": -0.63}}, "vibrations": {"method": "r²SCAN+rVV10, harmonic, with imaginary wavenumbers written as negative", "moving_atoms": "H3As", "zero_point_energy_less_the_reactants_eV": 0.02, "wavenumbers_per_cm": [2201, 2198, 2182, 1017, 1017, 925, 104, 99, 78, 31, 19, 15]}, "positions_Å": "Si49 3.22 4.93 14.93; Si50 5.94 7.65 14.94; Cl73 2.72 5.43 16.87; Cl74 5.43 8.15 16.87; As81 2.84 7.99 19.71; H82 1.62 7.11 19.49; H83 3.76 6.79 19.75; H84 2.64 7.96 21.21"}, "reactions": [{"sort": "condensation of its As–H with the face's Cl", "equation": "Cl* + AsH₃ → AsH₂* + HCl", "reacting_bonds": {"where_the_path's_search_began": "in place of a Cl atom bonded to one Si", "bonds_to_form": ["H83–Cl76", "As81–Si52"], "bonds_to_break": ["Cl76–Si52", "H83–As81"]}, "outcome": "Two saddles were found on the path.", "clusters": "A value “on a cluster” is the slab's in ωB97M-V, plus the named method's less ωB97M-V's on H12AsClSi4, which is cut from each structure around the reacting atoms, with H on its 9 cut bonds. A gas is its own cluster. Those runs are the DFT code's, all-electron and scalar-relativistic, with the functionals in x2c-TZVPPall with added diffuse functions, and with no counterpoise correction. CCSD(T) is on restricted Hartree–Fock orbitals, with a frozen core and frozen natural orbitals, in x2c-TZVPPall, and MP2 adds the step to x2c-QZVPPall with diffuse functions, without extrapolating. Whatever the cluster leaves out, such as most of a molecule's binding by dispersion, stays the hybrid's. As a test of the cut, the change from r²SCAN+rVV10 to ωB97M-V in the barrier differs by 0.16 eV between cluster and slab, or 14% of that value.", "values": [{"quantity": "barrier, from the bound molecule to the highest saddle", "eV": {"r²SCAN+rVV10": 1.13, "HSE06-D3(BJ)": 1.01, "optB88-vdW": 1.19, "rev-vdW-DF2": 1.11, "ωB97M-V": 1.23}, "agreement": "The slab's 5 methods with dispersion span 0.22 eV, or 19% of r²SCAN+rVV10's value."}, {"quantity": "energy of the highest saddle, from the reactants apart", "eV": {"r²SCAN+rVV10": 0.98, "CCSD(T) on a cluster": 1.06, "HSE06-D3(BJ)": 0.81, "optB88-vdW": 0.99, "rev-vdW-DF2": 0.97, "ωB97M-V": 1.06}, "agreement": "The slab's 5 methods with dispersion agree on the sign, and span 0.25 eV, or 26% of r²SCAN+rVV10's value."}, {"quantity": "energy of the path's last minimum, from the reactants apart. It lies near or above the products apart, and no barrier between the two is known", "eV": {"r²SCAN+rVV10": 0.48, "CCSD(T) on a cluster": 0.39, "HSE06-D3(BJ)": 0.32, "optB88-vdW": 0.46, "rev-vdW-DF2": 0.48, "ωB97M-V": 0.41}, "agreement": "The slab's 5 methods with dispersion agree on the sign, and span 0.16 eV, or 33% of r²SCAN+rVV10's value."}, {"quantity": "reaction energy with the by-product in the gas, from the reactants apart", "eV": {"r²SCAN+rVV10": 0.32, "CCSD(T) on a cluster": 0.24, "HSE06-D3(BJ)": 0.17, "optB88-vdW": 0.3, "rev-vdW-DF2": 0.29, "ωB97M-V": 0.3}, "agreement": "The slab's 5 methods with dispersion agree on the sign, and span 0.15 eV, or 47% of r²SCAN+rVV10's value."}], "states": [{"state": "the path's start", "is": "a minimum", "energy_eV": -0.13, "lengths_Å": {"H83–Cl76": 3.34, "As81–Si52": 5.38, "Cl76–Si52": 2.06, "H83–As81": 1.52}, "bonded_neighbours_Å": {"Si52": "Cl76 2.06, Si44 2.36, Si43 2.36, Si49 2.42", "Cl76": "Si52 2.06", "As81": "H83 1.52, H84 1.52, H82 1.52", "H83": "As81 1.52"}, "loewdin_charges_e": {"Si52": 0.37, "Cl76": -0.2, "As81": 0.08, "H83": 0.02, "mean of all atoms": 0.04}, "gap_eV": {"r²SCAN+rVV10": 1.5, "HSE06-D3(BJ)": 1.95}, "dipole_e_Å": -0.65}, {"state": "saddle 1", "is": "a saddle", "energy_eV": 0.78, "lengths_Å": {"H83–Cl76": 2.86, "As81–Si52": 2.44, "Cl76–Si52": 2.69, "H83–As81": 1.49}, "angles_deg": {"Si52–Cl76–H83": 74, "As81–H83–Cl76": 79, "Cl76–Si52–As81": 70, "H83–As81–Si52": 115}, "imaginary_wavenumber_per_cm": 71, "bonded_neighbours_Å": {"Si52": "Si43 2.35, Si44 2.35, Si49 2.43, As81 2.44, Cl76 2.69", "Cl76": "Si52 2.69", "As81": "H83 1.49, H82 1.49, H84 1.50, Si52 2.44", "H83": "As81 1.49"}, "loewdin_charges_e": {"Si52": 0.21, "Cl76": -0.49, "As81": 0.48, "H83": 0.09, "mean of all atoms": 0.04}, "gap_eV": {"r²SCAN+rVV10": 1.51, "HSE06-D3(BJ)": 1.96}, "dipole_e_Å": -0.18}, {"state": "intermediate 1", "is": "a minimum", "energy_eV": 0.64, "lengths_Å": {"H83–Cl76": 2.96, "As81–Si52": 2.41, "Cl76–Si52": 3.27, "H83–As81": 1.49}, "other_bonds_since_the_reactants": "Si43–Cl76 formed"}, {"state": "saddle 2", "is": "a saddle", "energy_eV": 0.98, "lengths_Å": {"H83–Cl76": 1.79, "As81–Si52": 2.37, "Cl76–Si52": 3.67, "H83–As81": 1.6}, "angles_deg": {"Si52–Cl76–H83": 57, "As81–H83–Cl76": 142, "Cl76–Si52–As81": 59, "H83–As81–Si52": 100}, "imaginary_wavenumber_per_cm": 416, "bonded_neighbours_Å": {"Si52": "Si44 2.36, Si43 2.36, Si49 2.39, As81 2.37", "Cl76": "none", "As81": "H82 1.49, H84 1.50, H83 1.60, Si52 2.37", "H83": "As81 1.60"}, "loewdin_charges_e": {"Si52": 0.09, "Cl76": -0.42, "As81": 0.37, "H83": 0.13, "mean of all atoms": 0.04}, "gap_eV": {"r²SCAN+rVV10": 1.53, "HSE06-D3(BJ)": 1.97}, "dipole_e_Å": -0.25}, {"state": "the path's end", "is": "a minimum", "energy_eV": 0.48, "lengths_Å": {"H83–Cl76": 1.31, "As81–Si52": 2.38, "Cl76–Si52": 3.7, "H83–As81": 3.29}, "bonded_neighbours_Å": {"Si52": "Si44 2.37, Si43 2.37, Si49 2.41, As81 2.38", "Cl76": "H83 1.31", "As81": "H82 1.52, H84 1.52, Si52 2.38", "H83": "Cl76 1.31"}, "loewdin_charges_e": {"Si52": 0.11, "Cl76": -0.18, "As81": 0.06, "H83": 0.23, "mean of all atoms": 0.04}, "gap_eV": {"r²SCAN+rVV10": 1.54, "HSE06-D3(BJ)": 1.98}, "dipole_e_Å": -0.5}, {"state": "the surface after the step", "is": "a minimum", "lengths_Å": {"As81–Si52": 2.38}, "bonded_neighbours_Å": {"Si52": "Si44 2.36, Si43 2.36, Si49 2.41, As81 2.38", "As81": "H84 1.52, H82 1.52, Si52 2.38"}, "loewdin_charges_e": {"Si52": 0.1, "As81": 0.07, "mean of all atoms": 0.04}, "gap_eV": {"r²SCAN+rVV10": 1.52, "HSE06-D3(BJ)": 1.97}, "band_edges_from_the_vacuum_eV": {"r²SCAN+rVV10": {"highest_filled": -6.03, "lowest_empty": -4.5}, "HSE06-D3(BJ)": {"highest_filled": -6.34, "lowest_empty": -4.38}}, "dipole_e_Å": -0.52}, {"state": "the leaving gas", "is": "a molecule of HCl", "lengths_Å": {"H83–Cl76": 1.28}, "bonded_neighbours_Å": {"Cl76": "H83 1.28", "H83": "Cl76 1.28"}, "loewdin_charges_e": {"Cl76": -0.19, "H83": 0.28, "mean of all atoms": 0.05}, "homo_lumo_gap_eV": {"r²SCAN+rVV10": 7.77, "HSE06-D3(BJ)": 8.29}}], "vibrations_at_its_top": {"method": "r²SCAN+rVV10, harmonic, with imaginary wavenumbers written as negative", "moving_atoms": "H3AsClSi", "zero_point_energy_less_the_reactants_eV": -0.01, "wavenumbers_per_cm": [2296, 2264, 1506, 950, 874, 586, 518, 401, 360, 335, 292, 160, 150, 126, 118, 71, 60, -402]}, "positions_Å": {"saddle 2": "Si43 4.01 1.40 13.81; Si44 6.74 4.14 13.69; Si49 3.16 4.99 14.88; Si52 4.87 3.32 14.87; Cl76 5.42 -0.15 15.93; As81 5.29 2.81 17.15; H82 4.01 2.99 17.89; H83 5.65 1.26 17.01; H84 6.21 3.80 17.80", "the surface after the step": "Si43 4.02 1.45 13.74; Si44 6.71 4.13 13.74; Si49 3.22 4.94 14.92; Si52 4.93 3.23 15.01; As81 5.46 2.69 17.26; H82 3.99 2.62 17.60; H84 5.51 4.17 17.61"}}, {"sort": "scission of its As–H bond", "equation": "AsH₃ → AsH₂* + H*, opening one of the face's Si–Si bonds", "reacting_bonds": {"where_the_path's_search_began": "with the molecule's As brought to a Si atom bonded to one Cl and three Si, and its H to a Si atom bonded to one Cl and three Si, across the bond between those", "bonds_to_form": ["As81–Si49", "H82–Si52"], "bonds_to_break": ["As81–H82", "Si49–Si52"]}, "outcome": "One saddle was found on the path.", "values": [{"quantity": "barrier, from the bound molecule to the highest saddle", "eV": {"r²SCAN+rVV10": 2.0, "HSE06-D3(BJ)": 1.93, "optB88-vdW": 1.99, "rev-vdW-DF2": 1.93, "ωB97M-V": 2.22}, "agreement": "The slab's 5 methods with dispersion span 0.29 eV, or 15% of r²SCAN+rVV10's value."}, {"quantity": "energy of the highest saddle, from the reactants apart", "eV": {"r²SCAN+rVV10": 1.85, "HSE06-D3(BJ)": 1.73, "optB88-vdW": 1.8, "rev-vdW-DF2": 1.79, "ωB97M-V": 2.06}, "agreement": "The slab's 5 methods with dispersion agree on the sign, and span 0.33 eV, or 18% of r²SCAN+rVV10's value."}, {"quantity": "reaction energy with all the products on the surface, from the reactants apart", "eV": {"r²SCAN+rVV10": 0.3, "HSE06-D3(BJ)": 0.15, "optB88-vdW": 0.24, "rev-vdW-DF2": 0.32, "ωB97M-V": 0.17}, "agreement": "The slab's 5 methods with dispersion agree on the sign, and span 0.17 eV, or 57% of r²SCAN+rVV10's value."}], "notes": ["HSE06-D3(BJ)'s values are less sure, since the program warned of the saddle (dispersion reference change)."], "states": [{"state": "the saddle", "is": "a saddle", "energy_eV": 1.85, "lengths_Å": {"As81–Si49": 2.38, "H82–Si52": 1.93, "As81–H82": 1.61, "Si49–Si52": 3.08}, "angles_deg": {"H82–As81–Si49": 85, "Si52–Si49–As81": 68, "As81–H82–Si52": 124, "Si49–Si52–H82": 62}, "imaginary_wavenumber_per_cm": 878, "bonded_neighbours_Å": {"Si49": "Cl73 2.12, Si41 2.35, Si48 2.36, As81 2.38", "Si52": "Cl76 2.09, Si43 2.33, Si44 2.35", "As81": "H83 1.50, H84 1.55, H82 1.61, Si49 2.38", "H82": "As81 1.61"}, "loewdin_charges_e": {"Si49": 0.37, "Si52": 0.2, "As81": 0.36, "H82": 0.04, "mean of all atoms": 0.04}, "gap_eV": {"r²SCAN+rVV10": 1.46, "HSE06-D3(BJ)": 1.85}, "dipole_e_Å": -0.32}, {"state": "the path's end", "is": "a minimum", "energy_eV": 0.3, "lengths_Å": {"As81–Si49": 2.39, "H82–Si52": 1.5, "As81–H82": 2.71, "Si49–Si52": 3.5}, "bonded_neighbours_Å": {"Si49": "Cl73 2.10, Si48 2.37, Si41 2.38, As81 2.39", "Si52": "H82 1.50, Cl76 2.04, Si43 2.32, Si44 2.33", "As81": "H84 1.52, H83 1.52, Si49 2.39", "H82": "Si52 1.50"}, "loewdin_charges_e": {"Si49": 0.41, "Si52": 0.52, "As81": 0.07, "H82": -0.13, "mean of all atoms": 0.04}, "gap_eV": {"r²SCAN+rVV10": 1.53, "HSE06-D3(BJ)": 1.98}, "dipole_e_Å": -0.53}]}], "other_sorts_that_were_searched": [{"sort": "a swap of its H for the face's Cl", "equation": "Cl* + AsH₃ → H* + AsH₂Cl", "outcome": "The potential ranked it behind those above, so DFT didn't follow it."}], "rates": {"about": "Rates are by transition-state theory, from each named method's energies on r²SCAN+rVV10's structures, with a value for each temperature. The spread is the range of the methods' logarithms. rev-vdW-DF2 and optB88-vdW are close kin, so their agreement shows little. Gases are ideal, with their translation, rigid rotation, symmetry number and spin. Calculated vibrations are r²SCAN+rVV10's harmonic ones, of the whole molecule and of the surface's light atoms that it engages. A small imaginary one counts as real, and any under 50 cm⁻¹ is raised to that. Estimated vibrations come from a rule of ours, which turns a gas's rigid motions into soft vibrations and is fitted to calculated ones, so their prefactors are only typical ones. On 919 calculated states, most of them outside that fit, it misses the free energy's thermal part by 12% on average (about 13-fold in a rate at 280 °C), and by far more with bulky ligands, so it's shifted to match a like calculated state where there is one. Every site is taken to cover 0.2 nm², to match the calculated one, to ignore its neighbours and to trap each molecule that strikes it while it's empty. Desorption follows from that by detailed balance. “At once” marks a constant over kT/h, about 10¹³ s⁻¹, where this theory fails and no spread is given. A reaction's rate is how fast an unreacted site is converted for good, if that were its only reaction. A product can fall back until its by-product leaves, or until a further step uses it up, which is assumed to take a second. Only the time that a site spends unreacted is counted, so a rate can exceed that step's. The rate includes the wait for a molecule, so it can't exceed the collisions, and methods that all reach that limit may still differ on the barrier. Tunnelling, other conformers and a weakly bound molecule's free gliding are left out, so the spread isn't the whole error. These are single steps on an ideal face, and not rates of growth.", "celsius": [150, 250, 350, 450], "gas_pressure_Pa": 10, "log10_collisions_with_a_site_per_second": [4.5, 4.4, 4.4, 4.3], "the_whole_molecule": {"vibrations": "calculated", "entropy_of_adsorption_J_per_mol_K_at_250_C_and_1_bar": -107, "desorption": {"log10_rate_constant_per_second": {"r²SCAN+rVV10": ["at once", "at once", "at once", "at once"], "rev-vdW-DF2": ["at once", "at once", "at once", "at once"], "optB88-vdW": [12.7, 13.0, 13.1, 13.1], "HSE06-D3(BJ)": [12.7, 12.9, 13.0, 13.1], "ωB97M-V": ["at once", "at once", "at once", "at once"]}}, "log10_share_of_sites_taken_if_it_did_not_react": {"r²SCAN+rVV10": [-8.9, -9.0, -9.1, -9.1], "rev-vdW-DF2": [-9.0, -9.1, -9.2, -9.2], "optB88-vdW": [-8.3, -8.5, -8.7, -8.8], "HSE06-D3(BJ)": [-8.2, -8.5, -8.7, -8.8], "ωB97M-V": [-8.6, -8.8, -8.9, -9.0], "spread": [0.8, 0.6, 0.5, 0.4]}}, "reactions": [{"equation": "Cl* + AsH₃ → AsH₂* + HCl", "vibrations": "calculated", "over_its_transition_state_from_the_bound_molecule": {"log10_prefactor_per_second_at_250_C": 10.6, "arrhenius_activation_energy_eV_at_250_C": {"r²SCAN+rVV10": 1.09, "rev-vdW-DF2": 1.06, "optB88-vdW": 1.14, "HSE06-D3(BJ)": 0.96, "ωB97M-V": 1.18}, "log10_rate_constant_per_second": {"r²SCAN+rVV10": [-2.3, 0.2, 1.9, 3.1], "rev-vdW-DF2": [-2.0, 0.4, 2.1, 3.3], "optB88-vdW": [-2.9, -0.4, 1.4, 2.7], "HSE06-D3(BJ)": [-0.8, 1.4, 2.9, 4.0], "ωB97M-V": [-3.4, -0.7, 1.1, 2.4], "spread": [2.6, 2.1, 1.8, 1.6]}}, "log10_reverse_rate_constant_per_second": {"r²SCAN+rVV10": [7.3, 8.3, 9.1, 9.6], "rev-vdW-DF2": [7.5, 8.5, 9.2, 9.7], "optB88-vdW": [7.1, 8.1, 8.9, 9.4], "HSE06-D3(BJ)": [7.6, 8.6, 9.3, 9.7], "ωB97M-V": [5.6, 7.0, 7.9, 8.6], "spread": [2.0, 1.6, 1.4, 1.1]}, "log10_chance_that_a_colliding_molecule_reacts_before_it_leaves": {"r²SCAN+rVV10": [-15.6, -13.2, -11.6, -10.4], "rev-vdW-DF2": [-15.4, -13.1, -11.5, -10.3], "optB88-vdW": [-15.7, -13.3, -11.7, -10.4], "HSE06-D3(BJ)": [-13.5, -11.5, -10.2, -9.2], "ωB97M-V": [-16.5, -14.0, -12.2, -10.9], "spread": [3.0, 2.5, 2.0, 1.7]}, "log10_rate_per_site_per_second_if_it_were_the_only_reaction": {"r²SCAN+rVV10": [-11.1, -8.8, -7.2, -6.0], "rev-vdW-DF2": [-11.0, -8.7, -7.1, -5.9], "optB88-vdW": [-11.2, -8.9, -7.3, -6.1], "HSE06-D3(BJ)": [-9.0, -7.1, -5.8, -4.8], "ωB97M-V": [-12.1, -9.6, -7.8, -6.6], "spread": [3.1, 2.5, 2.0, 1.8]}}, {"equation": "AsH₃ → AsH₂* + H*, opening one of the face's Si–Si bonds", "note": "By r²SCAN+rVV10 at 350 °C its product mostly falls back, so its rate rests on the assumed further step, and would be higher if that is quicker.", "vibrations": "calculated and estimated", "over_its_transition_state_from_the_bound_molecule": {"log10_prefactor_per_second_at_250_C": 10.6, "log10_rate_constant_per_second": {"r²SCAN+rVV10": [-12.7, -8.2, -5.2, -3.0], "rev-vdW-DF2": [-11.8, -7.5, -4.6, -2.5], "optB88-vdW": [-12.5, -8.1, -5.1, -2.9], "HSE06-D3(BJ)": [-11.8, -7.5, -4.6, -2.5], "ωB97M-V": [-15.3, -10.4, -7.0, -4.5], "spread": [3.5, 2.9, 2.4, 2.0]}}, "log10_rate_per_site_per_second_if_it_were_the_only_reaction": {"r²SCAN+rVV10": [-21.5, -17.3, -15.6, -15.2], "rev-vdW-DF2": [-20.8, -16.8, -15.7, -15.4], "optB88-vdW": [-20.8, -16.7, -15.2, -14.8], "HSE06-D3(BJ)": [-20.1, -16.1, -14.4, -14.2], "ωB97M-V": [-23.9, -19.2, -15.9, -14.4], "spread": [3.8, 3.1, 1.5, 1.2]}}]}, "run_times": ["placing of the adsorbate's starts, by geometry alone: 2 s on 4 vCPUs (AMD EPYC).", "relaxations with a learned potential, and not DFT, 2 runs (84 atoms): 2 to 12 s each on one shared H100.", "anneals by molecular dynamics, and relaxations with a learned potential, and not DFT, 3 runs (82 to 84 atoms): 10 to 38 s each on one shared H100.", "search for poses with the learned potential PET-MAD-S 1.6.0 and D3 (84 atoms): 763 s on 16 vCPUs (AMD EPYC).", "r²SCAN+rVV10 relaxation, with the learned potential PET-MAD choosing the steps, 12 runs (80 to 84 atoms): 30 to 117 s each on 16 vCPUs (AMD EPYC, Intel Xeon).", "r²SCAN+rVV10 single point, with a search for lower electronic states, 15 runs (80 to 84 atoms): 50 to 271 s each on 16 vCPUs (AMD EPYC, Intel Xeon).", "r²SCAN+rVV10 relaxation of a molecule in the DFT code, with the learned potential PET-MAD choosing the steps, 2 runs (2 to 4 atoms): 41 to 185 s each on 8 vCPUs (Intel Xeon).", "r²SCAN+rVV10 single point of a molecule in the DFT code, with a search for lower electronic states, 2 runs (2 to 4 atoms): 50 to 82 s each on 8 vCPUs (Intel Xeon).", "search for the step's paths with the learned potential PET-MAD and D3(BJ), 3 runs (84 atoms): 1,643 to 4,468 s each on 16 vCPUs (AMD EPYC).", "first guesses at the step's saddles with the learned potential PET-MAD and D3(BJ), 3 runs (84 atoms): 180 to 319 s each on 16 vCPUs (AMD EPYC).", "searches for saddles and their ends with a learned potential, and not DFT, 9 runs (84 atoms): 13 to 248 s each on one shared H100.", "turning groups about their bonds, with no energies, 3 runs: 2 to 3 s each on 4 vCPUs (AMD EPYC).", "checks of the proposed structures with the learned potential PET-MAD and D3(BJ), 3 runs (84 atoms): 63 to 98 s each on 8 vCPUs (AMD EPYC).", "r²SCAN+rVV10 search for saddles and their ends in the DFT code, with the learned potential PET-MAD choosing the steps, 2 runs (84 atoms): 609 to 1,343 s each on 32 vCPUs (AMD EPYC, Intel Xeon).", "rev-vdW-DF2 single point of a molecule in the DFT code, with a search for lower electronic states, 2 runs (2 to 4 atoms): 45 to 46 s each on 8 vCPUs (Intel Xeon).", "optB88-vdW single point of a molecule in the DFT code, with a search for lower electronic states, 2 runs (2 to 4 atoms): 43 to 46 s each on 8 vCPUs (Intel Xeon).", "HSE06-D3(BJ) single point of a molecule in the DFT code, with a search for lower electronic states, 2 runs (2 to 4 atoms): 46 to 48 s each on 8 vCPUs (Intel Xeon).", "ωB97M-V single point of a molecule in the DFT code, with a search for lower electronic states, 2 runs (2 to 4 atoms): 79 to 107 s each on 8 vCPUs (Intel Xeon).", "rev-vdW-DF2 single point, with a search for lower electronic states, 2 runs (80 to 84 atoms): 36 to 113 s each on 16 vCPUs (AMD EPYC, Intel Xeon).", "optB88-vdW single point, with a search for lower electronic states, 2 runs (80 to 84 atoms): 88 to 144 s each on 16 vCPUs (Intel Xeon).", "HSE06-D3(BJ) single point, with a search for lower electronic states, 2 runs (80 to 84 atoms): 288 to 319 s each on 16 vCPUs (AMD EPYC, Intel Xeon).", "ωB97M-V single point, with a search for lower electronic states, 2 runs (80 to 84 atoms): 754 to 2,585 s each on 16 vCPUs (AMD EPYC, Intel Xeon).", "rev-vdW-DF2 single points on 5 structures in the DFT code, with a search for lower electronic states (84 atoms): 301 s on 16 vCPUs (AMD EPYC).", "optB88-vdW single points on 5 structures in the DFT code, with a search for lower electronic states (84 atoms): 359 s on 16 vCPUs (Intel Xeon).", "HSE06-D3(BJ) single points on 5 structures in the DFT code, with a search for lower electronic states (84 atoms): 1,350 s on 16 vCPUs (AMD EPYC).", "ωB97M-V single points on 5 structures in the DFT code, with a search for lower electronic states (84 atoms): 4,319 s on 16 vCPUs (AMD EPYC).", "rev-vdW-DF2 single points on 3 structures in the DFT code, with a search for lower electronic states (84 atoms): 126 s on 16 vCPUs (AMD EPYC).", "optB88-vdW single points on 3 structures in the DFT code, with a search for lower electronic states (84 atoms): 348 s on 16 vCPUs (Intel Xeon).", "HSE06-D3(BJ) single points on 3 structures in the DFT code, with a search for lower electronic states (84 atoms): 847 s on 16 vCPUs (AMD EPYC).", "ωB97M-V single points on 3 structures in the DFT code, with a search for lower electronic states (84 atoms): 3,671 s on 16 vCPUs (AMD EPYC).", "r²SCAN+rVV10 force constants by finite differences in the DFT code, 6 runs (80 to 84 atoms): 189 to 1,409 s each on 16 vCPUs (AMD EPYC, Intel Xeon).", "r²SCAN+rVV10 force constants by finite differences in the DFT code, 2 runs (2 to 4 atoms): 35 to 244 s each on 8 vCPUs (AMD EPYC, Intel Xeon).", "single points of a molecule or a capped cluster in HSE06-D3(BJ), ωB97M-V, r²SCAN+rVV10, in a triple-zeta basis, in the DFT code, 8 runs (2 to 18 atoms): 8 to 18 s each on 8 vCPUs (AMD EPYC, Intel Xeon).", "CCSD(T) of a molecule or a capped cluster in a triple-zeta basis, with MP2 in a quadruple-zeta one, in the DFT code, 3 runs (2 to 14 atoms): 3 to 41 s each on 8 vCPUs (AMD EPYC).", "CCSD(T) of a molecule or a capped cluster in a triple-zeta basis, with MP2 in a quadruple-zeta one, in the DFT code, 5 runs (16 to 18 atoms): 40 to 184 s each on 16 vCPUs (AMD EPYC, Intel Xeon)."]}